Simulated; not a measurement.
{"formula": "CaCoZnGa2", "space_group": "P4/mmm", "property": "optical response and colour of a metal", "method": {"name": "r²SCAN", "program": "dft", "known_error": "In our tests on 21 metals, its reflectance near 633 nm missed the measured one by 4 percentage points in the median, but by 19 to 28 in copper, TiN and AuAl₂, and in an earlier test by 38 in VN."}, "notes": ["The spectrum is that of independent particles, without local fields or spin–orbit coupling. The free electrons' damping isn't calculated, but taken as 0.1 eV. The transitions between bands are smeared by 0.1 eV, and their lifetimes, which would smooth peaks and dips, are left out.", "A reflectance is a flat surface's at normal incidence, and the colour is that of its mirror reflection in daylight. They and ε are means over polarisations. The film is free-standing and has that mean ε, and the sunlight is AM1.5G. The sphere is far smaller than the wavelength, and a value for a range is a mean over photon energy.", "These are the figures of the magnetic order that is given, and can change much with that order. The plasma energy and colour can be far off if the moments are false.", "The lowest plasmon is taken as the first energy at which ε₁ rises through zero with an ε₂ under 2, or under 5 if that zero is sharp. The strongest peak of energy loss can lie far higher. Over 8 eV ε₁ often grazes zero, so the plasmon can be many eV wide, and another zero could have counted. Its energy hasn't been tested against measurement.", "The remaining notes are on the crystal's structure and ground state.", "r²SCAN puts the magnetic metals Cr, Fe and Co too low in energy beside many of their compounds, so one that has been made can seem unstable, most of all where that element is among its competing phases.", "r²SCAN can give a metal moments that are too large, or that the real one lacks, and can choose the wrong order."], "structure": {"cell": {"a": 4.515, "c": 4.615}, "sites": [["Ca", "1a", 0, 0, 0], ["Co", "1d", 0.5, 0.5, 0.5], ["Zn", "1c", 0.5, 0.5, 0], ["Ga", "2e", 0, 0.5, 0.5]], "relaxed_in": "r²SCAN", "starting_structure": "a calculated one from the Alexandria database"}, "values": {"unscreened_plasma_energy_of_free_electrons_eV": 3.49, "least_unscreened_plasma_energy_over_polarisations_eV": 3.25, "polarisation_of_plasmon_and_onset": "across c", "lowest_plasmon_eV": 12.98, "interband_onset_eV": null, "reflectance_percent": {"450 nm": 52, "550 nm": 48, "633 nm": 47, "650 nm": 47}, "permittivity_at_633_nm": {"ε1": 12, "ε2": 18}, "interband_ε2": {"0.5 eV": 11, "0.75 eV": 9.0, "1 eV": 8.7, "1.25 eV": 13, "1.5 eV": 12, "2 eV": 17, "3 eV": 18, "5 eV": 6.8}, "colour_CIELAB": {"L*": 75, "a*": -1, "b*": -4, "C*": 4}, "sunlight_absorbed_by_an_opaque_piece_percent": 53, "daylight_through_a_10_nm_film_percent": 22, "width_of_hyperbolic_range_eV": 0.0, "absorption_of_a_small_sphere_in_water_um2_per_um3": {"400 to 700 nm": 10, "700 to 1350 nm": 4.5}, "mean_interband_ε2_from_800_to_2500_nm": 11}, "ground_state": {"method": "r²SCAN", "program": "dft", "energy_above_hull_meV_per_atom": 127, "magnetic_order": "ferromagnetic"}, "notes_on_the_results": {"notes": ["The free electrons' plasma energy is 3.49 eV (3.6 across c and 3.2 along c). The plasmon is given for light polarised across c, where the crystal conducts best. That polarisation's ε₁ first rises through zero at 0.80 eV, but with an ε₂ of 13 that is too damped to count as a plasmon. The lowest zero that is sharp, or has little loss, is the plasmon at 12.98 eV.", "Up to 8 eV, the mean ε₂ of the transitions between bands has a local peak of 23 at 2.5 eV. For light polarised across c, the ε₂ of the transitions between bands is already over 1 at 0.3 eV, the lowest energy that is looked at, so no onset is given. A clear window, in which it stays under 1 just above the plasmon, is looked for only where the plasmon lies under 5 eV.", "At 633 nm, depending on the polarisation, it reflects 47% across c and 45% along c, a contrast of 2 points.", "Between 0.5 and 5 eV, a small sphere of it in water absorbs with its most prominent peak at 0.77 eV, where its cross-section for each volume is 6.9 μm² per μm³ and ε is −0.04 + 8.4i for the polarisation that absorbs most. By 5 eV that cross-section has risen further, to 78. The sphere's plasmon needs ε₁ near −3.5 and a small ε₂.", "From 3.05 eV to 3.26 eV, ε₁ is negative for one polarisation and positive for another. But to count as hyperbolic it has to be larger in size than ε₂ in both, and no such range is 0.05 eV wide. Within that stretch it comes nearest at 3.18 eV, where ε is 1.1 + 19i across c and −0.91 + 16i along c."]}, "run_times": {"this_property": ["r²SCAN single point with independent-particle optics (5 atoms, 1,024 k-points, 73 bands, k·p interpolation between the k-points, spin-polarised): 2.3 min on 4 vCPUs (Intel Xeon)."]}}